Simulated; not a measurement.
{"fragment": "SiH2I", "formula": "SiH2I", "covered_by": "Cl*, 10 in the cell, or 8.5 a nm²", "face": "CoSi(100)", "about": "Part of a network of reactions for the thermal atomic layer deposition of CoSi on itself. The slab was cut from the crystal at rev-vdW-DF2's lattice (a = 4.419 Å), and is 7.5 Å thick, with its lowest 50% of atoms held and Co and Si outermost. In rev-vdW-DF2 it had the lowest surface energy, by only 1 to 3%, of 29 endings of 6 low-index faces that aren't polar, each in its smallest cell, at chemical potentials midway between those of the film's equilibria with its two neighbouring solids. In rev-vdW-DF2's tests of this slab with Cl, CO and an adatom, a finer k-mesh than the energies' moved an energy of adsorption by up to 0.008 eV (0.5%), a wider cell (where the site was the same) by 0.005 eV (0.3%), and more held layers by 0.01 eV (0.7%), where the percentages are of those energies' mean size. The clean slab has no moment in rev-vdW-DF2, but r²SCAN+rVV10 has a magnetic state that is 20 meV an atom lower, which isn't used.", "method": "Plane-wave PAW DFT in our DFT code. rev-vdW-DF2 made the structures and vibrations, from starts that learned potentials proposed, and r²SCAN+rVV10, optB88-vdW and RPBE are single points on those structures. optB88-vdW is close kin to rev-vdW-DF2, so their agreement shows little. RPBE has no dispersion, so it binds large fragments too weakly, to the slab and to each other. A star marks what is adsorbed. Energies are electronic, with no zero-point energy unless they say so. PET-MAD ran with D3 dispersion. The slab is Co48Si48, with its lowest 48 atoms held, in a cell of 1.17 nm² by 25 Å, with a dipole correction. Its k-mesh is 2×2 shifted for structures and 3×3 for energies, which are extrapolated from a Gaussian smearing of 0.2 eV. Each energy had a search for lower electronic states. rev-vdW-DF2's also tested for a magnet, and the other methods have spin only where it found one. In a bond or a structure the slab's atoms are marked (s) and the layer's (l), and z is from the slab's highest atom under the layer alone. Atoms count as bonded within 1.22 times the sum of their covalent radii plus 0.1 Å, and hollows of different stacking aren't told apart. Wavenumbers are with the slab held still, so by the reduced mass the stretch of a bond to one of its atoms is too low, by up to about half where that atom is much the lighter. The layer is held still too, so the stretch of a heavy atom's bond to one of its light atoms can be several times too low. The layer's copies are spectators, and whatever the equation names is added to them. Every structure has that same count, which stay whole on the slab but are arranged anew, and its energy is taken against the layer alone, as its own search arranged it, which needn't be the lowest way. What is added can squeeze the spectators into the rest of a small cell, which can cost more than on a wide face at this coverage. Only a metal atom that is added, bare or in a complex, may bond to spectators, and not if one of its ligands is their like. Any other bond to one counts as another species, and so as another step. Whether such a layer would form, or last at a process's temperature, isn't tested here.", "the_layer_alone_in_rev-vdW-DF2": {"copies_by_their_bonds": {"Cl to 1 Co and 1 Si": 8, "Cl to 1 Si": 2}, "it_rebuilds_the_face": "It moves atoms of the slab by up to about 1.1 Å."}, "known_errors": ["Against 9 binding energies of H, O and small molecules on Ru, Rh and Ir, derived from measurements, the mean absolute error was 0.33 eV (29% of the mean size) in rev-vdW-DF2, 0.49 (43%) in r²SCAN+rVV10, 0.33 (29%) in optB88-vdW and 0.29 (25%) in RPBE. In rev-vdW-DF2, all of them were too strong. RPBE's error is mostly that of NH₃ and two alkanes, which it binds too weakly or not at all. In rev-vdW-DF2, 7 differences between them of over 0.2 eV (0.61 on average) were 25% off, and 100% had the right sign. So rev-vdW-DF2 missed our pass mark (0.2 eV and 25%, with differences under 50% off and 85% right in sign). Trends between faces are barely tested. No measured case had a halogen, a precursor or a large ligand, or was on Mo or a compound.", "That check is of clean faces. Among spectators only two values were checked, water's binding among O on Ru and CO's barrier to burning among O on Rh (with 0.44 of a layer, against the measured 0.5), and the mean absolute error was 0.18 eV (20% of the mean size) in rev-vdW-DF2, 0.33 (37%) in r²SCAN+rVV10, 0.18 (21%) in optB88-vdW and 0.27 (30%) in RPBE. These are too few for a pass.", "A lower arrangement may exist. A fragment that is no step's reactant has seldom had such a start.", "Of 161 random states and tops on covered faces, a search twice as long from another seed found one lower by over 0.1 eV for 29 (18%), by 1.12 eV at most, and only a higher one for 25. It found one for 1 of the 2 that had none.", "In 14 random cases with no spin in the narrower cells, VASP's r²SCAN+rVV10 gave the saddles' heights over their two ends within 0.008 eV of this program's on average (1.0% of their mean size), and 0.04 eV at worst."], "search": "The learned potential PET-MAD relaxed 124 starts, and then 64 changes to the lowest. Some were set aside, as it bonded to a spectator (34 starts); a spectator rose out of contact with the slab (32 starts); it broke up (4 starts); one of the slab's atoms left its site (2 starts). Another learned potential relaxed the lowest again. DFT relaxed 4 of the proposed structures.", "reaction": "SiH4(g) + HI(g) → SiH2I* + 1.5 H2(g)", "its_energy_eV": {"covered": {"rev-vdW-DF2": -0.52, "r²SCAN+rVV10": -0.59, "optB88-vdW": -0.35, "RPBE": 0.89, "range": "1.48 eV, 252% of their mean size (0.24 eV without RPBE)", "signs": "differ, but only by RPBE's"}, "clean": {"rev-vdW-DF2": -2.73, "r²SCAN+rVV10": -3.03, "optB88-vdW": -2.54, "RPBE": -1.78}}, "rise_from_the_clean_face_eV": {"rev-vdW-DF2": 2.21, "r²SCAN+rVV10": 2.43, "optB88-vdW": 2.19, "RPBE": 2.67, "range": "0.48 eV, 20% of their mean size (0.24 eV without RPBE)", "signs": "agree"}, "in_rev-vdW-DF2": {"bonded": "Si to 2 Co and 3 Si; H to 1 Co", "bonded_on_the_clean_face": "Si to 2 Co and 2 Si; H to 1 Co; I to 1 Co and 1 Si", "bonds_to_the_slab_Å": {"Si1–Co(s)": [2.29, 2.38], "Si1–Si(s)": [2.74, 2.87, 2.88], "H3–Co(s)": [1.58]}, "own_bonds_Å": {"Si1–H2": 1.48, "Si1–H3": 1.69, "Si1–I4": 2.5}, "bader_charge_e": 0.15, "bader_charges_e": {"Si1": 1.55, "H2": -0.62, "H3": -0.42, "I4": -0.36}, "work_function_eV": {"the_layer_alone": 5.66, "with_it": 5.63}, "wavenumbers_cm-1": "41 58 94 204 247 379 516 638 748 1107 1662 2190", "to_the_nearest_spectators_Å": ["H2–Cl(l) 2.42", "H3–Cl(l) 2.74", "I4–Cl(l) 3.34"], "structure_Å": "Si1 0.00 0.00 0.65; H2 0.30 1.43 0.88; H3 -1.69 0.01 0.67; I4 0.50 -0.57 3.02; Co(s) 0.79 -0.72 -1.49; Si(s) -0.25 1.54 -1.61; Si(s) -0.75 -2.44 -0.68; Si(s) 2.37 0.81 -0.76; Co(s) -1.68 -0.22 -0.89; Cl(l) 1.29 3.58 1.39; Cl(l) -4.31 0.22 1.44; Cl(l) -1.23 -2.88 1.33"}, "notes_on_the_results": {"doubts": ["SiH2I*, with the layer, moves an atom of the slab by about 1.15 Å, so it doesn't simply lie on the face as that was cut."]}, "run_times": ["a search for a fragment's layers with the learned potential PET-MAD (114 atoms): 3,923 s on 16 vCPUs (AMD EPYC).", "anneals by molecular dynamics, and relaxations with a learned potential, and not DFT (106 atoms): 85 s on one shared H100.", "relaxations with a learned potential, and not DFT, 2 runs (106 to 110 atoms): 1 s each on one shared H100.", "rev-vdW-DF2 relaxation of a slab in our DFT code, 9 runs (106 to 110 atoms): 95 to 234 s each on 16 vCPUs (AMD EPYC, Intel Xeon).", "rev-vdW-DF2 single point on a slab in our DFT code, with a search for lower electronic states, 3 runs (106 to 110 atoms): 36 to 773 s each on 16 vCPUs (AMD EPYC, Intel Xeon).", "a search for a fragment's poses with the learned potential PET-MAD (100 atoms): 354 s on 16 vCPUs (AMD EPYC).", "a search for a fragment's poses among spectators with the learned potential PET-MAD (110 atoms): 643 s on 16 vCPUs (AMD EPYC).", "r²SCAN+rVV10 single point on a slab in our DFT code, with a search for lower electronic states, 2 runs (106 to 110 atoms): 188 to 376 s each on 16 vCPUs (AMD EPYC, Intel Xeon).", "optB88-vdW single point on a slab in our DFT code, with a search for lower electronic states, 2 runs (106 to 110 atoms): 56 to 73 s each on 16 vCPUs (AMD EPYC).", "RPBE single point on a slab in our DFT code, with a search for lower electronic states, 2 runs (106 to 110 atoms): 47 to 58 s each on 16 vCPUs (AMD EPYC).", "rev-vdW-DF2 force constants of an adsorbate by finite differences in our DFT code (110 atoms): 415 s on 16 vCPUs (AMD EPYC)."]}